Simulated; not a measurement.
{"title": "Ga(C₂H₅)₃(g) → Ga(C₂H₅)₂* + C₂H₅*, at the two atoms of one dimer (bare Ga and bare As) on GaAs(001)-c(4×4)α", "sort": "dissociative adsorption", "process": "epitaxy on GaAs from the vapour, or its doping, pretreatment or contamination", "equation": "Ga(C₂H₅)₃(g) → Ga(C₂H₅)₂* + C₂H₅*", "surface": "GaAs(001)-c(4×4)α: blocks of three Ga–As dimers on a whole layer of As. It is clean. The site is the two atoms of one dimer (Ga and As), which are bare. That dimer is the middle one of its block. In the equation, * marks a group on the surface.", "molecules": ["triethylgallium"], "series": [{"series": "dissociative adsorption, as the face changes (reaction: Ga(C₂H₅)₃(g) → Ga(C₂H₅)₂* + C₂H₅*; crystal: GaAs; cover of the other sites: none)", "what_changes": "the face", "here": "(001)-c(4×4)α, at the two atoms of one dimer (bare Ga and bare As)"}, {"series": "dissociative adsorption, as the reaction changes (crystal: GaAs; face: (001)-c(4×4)α; cover of the other sites: none; at the two atoms of one dimer (bare Ga and bare As))", "what_changes": "the reaction", "here": "Ga(C₂H₅)₃(g) → Ga(C₂H₅)₂* + C₂H₅*"}], "method": {"slab": "The slab has 8 atomic layers, and was built at the bulk's r²SCAN+rVV10 lattice constants. Its lowest two layers are held, as is the underside's ending of H on three dangling bonds in four. The top's reconstruction and cover were chosen, and weren't tested against others. For this record DFT relaxed all but the 28 held atoms of the slab's 74 (Ga₂₇As₃₅H₁₂), in a periodic cell of 11.30 by 11.30 Å at 90° (1.28 nm²) that is 27.5 Å high.", "dft": "Plane-wave PAW DFT in our DFT code, with a cutoff of 510 eV (around which the plane waves fade out), a 2×2 mesh of k-points shifted from Γ by 0.5 and 0.5 of a step, Gaussian smearing of 0.02 eV and a dipole correction. Each gas is one molecule in a box, at the same cutoff. Structures were converged on r²SCAN+rVV10's own forces, to 0.03 eV/Å unless a doubt says otherwise, by our optimiser, in which a learned potential only chooses the next point. Each energy is then a single point with a search for lower electronic states, magnetic ones included. The values in HSE06-D3(BJ), rev-vdW-DF2 and RPBE are such single points on r²SCAN+rVV10's structures, and not those methods' own minima or saddles. RPBE has no dispersion term, so can put a state that dispersion binds, as it does a large adsorbed molecule, far too high.", "search": "Paths were searched with the potential PET-MAD (PET-MAD-S 1.6, learned from r²SCAN without spin), with D3(BJ) added. From 2 choices of reacting atoms it relaxed 112 poses with the bonds half made, tried to climb from 16 of them to saddles, and drove the bonds from 10 other starts, and found 18 paths, repeats included. The choices were of these sorts: Ga(C₂H₅)₂ goes to the Ga atom and C₂H₅ to the As atom; Ga(C₂H₅)₂ goes to the As atom and C₂H₅ to the Ga atom. One of the lowest paths was then tried in DFT. A lower path, or another reaction altogether, may exist. Any barrier between the gas and the path's start wasn't searched for in DFT.", "warnings": "The optimiser's points go through the program's interface for dynamics, which can warn of a trajectory's energy whenever the search jumps to an unrelated structure. A real change of electronic state at a given structure shows against its single point, and is then listed as a doubt."}, "known_errors": ["This sort of step missed our check against measurements. Against 3 measured activation energies of hydrides' and HCl's sticking on Si(001) and Ge(001), with zero-point terms added and the lowest of our mechanisms for each, r²SCAN+rVV10 was off by 0.33 eV on average (98% of their mean size), and too low in each. On the same structures the error was 0.26 eV (77%) in HSE06-D3(BJ), 0.21 eV (62%) in rev-vdW-DF2, 0.19 eV (57%) in RPBE. An apparent activation energy of sticking is only a rough measure of the saddle's energy from the gas.", "In 94 random steps of this kind, a second search with two to four times the tries found a path more than 0.1 eV lower, or one with no barrier, in 6, where barriers averaged 1.0 eV. Six slower ones hadn't ended, and neither search can find a mechanism that wasn't among its routes.", "On our structures, mostly of non-metals, VASP's single points repeated 133 of r²SCAN+rVV10's barriers to 0.008 eV on average (1% of their mean size), and 159 reaction energies to 0.012 eV (1%). A finer k-mesh moved such values by under 0.01 eV on average (under 1%), and by 0.17 eV at most.", "Energies are electronic ones, extrapolated to no smearing, with no zero-point, thermal or entropy terms and no spin–orbit coupling. They hold for this slab and coverage, and the slab's size wasn't varied for this case."], "reacting_bonds": {"site_and_mechanism": "Ga(C₂H₅)₂ goes to the As atom and C₂H₅ to the Ga atom", "bonds_to_form": ["Ga75–As6", "C76–Ga4"], "bonds_to_break": ["Ga75–C76"]}, "outcome": "No barrier was found along this path. DFT followed it downhill to the reacted state. It starts 0.30 eV below the reactants apart, with the gas's nearest atom 3.5 Å from one of the surface's. The gas can also stay whole, as the adsorbed complex, and the barrier from that is unknown.", "values": [{"quantity": "barrier from the path's start to its end", "definition": "No saddle was found, in r²SCAN+rVV10. The other methods didn't test that.", "eV": {"r²SCAN+rVV10": 0.0}}, {"quantity": "adsorption energy", "definition": "The energy of the adsorbed complex less that of the reactants apart. It's negative where the gas binds, before it reacts. Only places near the reacting sites were searched.", "eV": {"r²SCAN+rVV10": -0.93, "HSE06-D3(BJ)": -1.11, "rev-vdW-DF2": -0.7, "RPBE": 0.68}, "agreement": "The slab's 3 methods with dispersion agree on the sign, and span 0.41 eV, or 44% of r²SCAN+rVV10's value. RPBE, without dispersion, has the opposite sign to r²SCAN+rVV10."}, {"quantity": "reaction energy", "definition": "The energy of the path's end less that of the reactants apart. It's negative where the step releases energy. The product is the minimum in which this path ends, and may not be the lowest.", "eV": {"r²SCAN+rVV10": -1.6, "HSE06-D3(BJ)": -1.88, "rev-vdW-DF2": -1.37, "RPBE": -0.34}, "agreement": "The slab's 3 methods with dispersion agree on the sign, and span 0.51 eV, or 32% of r²SCAN+rVV10's value. RPBE, without dispersion, has the same sign as r²SCAN+rVV10."}, {"quantity": "reaction energy to the lowest product found", "definition": "The same equation's energy, to the lowest product of a separate search over sites and conformers, which a learned potential proposed and DFT relaxed. No path to that product was calculated. This case's series take this value. Its route or site, before it relaxed: Ga(C₂H₅)₂ goes to the As atom and C₂H₅ to the Ga atom. In it Ga4 is bonded to C76, As11, As10 and As6; As6 is bonded to As14, As12, Ga75 and Ga4; Ga75 is bonded to C90, C83 and As6; C76 is bonded to H81, H82, C77 and Ga4.", "eV": {"r²SCAN+rVV10": -1.69, "HSE06-D3(BJ)": -1.97, "rev-vdW-DF2": -1.46, "RPBE": -0.37}, "agreement": "The slab's 3 methods with dispersion agree on the sign, and span 0.51 eV, or 30% of r²SCAN+rVV10's value. RPBE, without dispersion, has the same sign as r²SCAN+rVV10."}], "states": {"about": "All of these are r²SCAN+rVV10's, unless a key names another method. An atom's number is its place in the cell, and a bonded neighbour is any atom within about 1.3 times the sum of the covalent radii, which at a saddle can be a mere contact. Energies count from the surface before the step, with any arriving gas far away. Bader's charges are left out where their basins were doubtful, and on a slab with covalent bonds between like atoms, where their signs can mislead. Löwdin's are on another scale, and are too positive by the electrons that their orbitals miss, as their mean shows. A slab's gap and edges are those of the whole thin slab at its k-points, surface states and underside included, so they aren't the material's own. Those points omit Γ, so they can overstate even the slab's gap, and serve only to compare states. Where a molecule has no bound empty level, its LUMO is a state of its box. The dipole is the whole cell's, and is positive where its positive end is on top.", "in_order": [{"state": "the surface before the step", "is": "a minimum", "bonded_neighbours_Å": {"Ga4": "As10 2.40, As11 2.40, As6 2.47", "As6": "Ga4 2.47, As12 2.50, As14 2.51"}, "loewdin_charges_e": {"Ga4": 0.25, "As6": 0.02, "mean of all atoms": 0.03}, "gap_eV": {"r²SCAN+rVV10": 1.15, "HSE06-D3(BJ)": 1.59}, "band_edges_from_the_vacuum_eV": {"r²SCAN+rVV10": {"highest_filled": -4.95, "lowest_empty": -3.79}, "HSE06-D3(BJ)": {"highest_filled": -5.14, "lowest_empty": -3.54}}, "dipole_e_Å": -0.17}, {"state": "the arriving gas", "is": "a molecule of GaC₆H₁₅", "lengths_Å": {"Ga75–C76": 1.97}, "bonded_neighbours_Å": {"Ga75": "C83 1.97, C76 1.97, C90 1.97", "C76": "H81 1.09, H82 1.10, C77 1.53, Ga75 1.97"}, "loewdin_charges_e": {"Ga75": 0.89, "C76": -0.57, "mean of all atoms": 0.03}, "homo_lumo_gap_eV": {"r²SCAN+rVV10": 4.66, "HSE06-D3(BJ)": 5.38}}, {"state": "the adsorbed complex", "is": "a minimum off the path, the lowest that was found with the gas whole, which may lie at another site", "energy_eV": -0.93, "lengths_Å": {"Ga75–C76": 2.1, "Ga75–Ga4": 2.78, "Ga75–As11": 2.9}, "bonded_neighbours_Å": {"Ga4": "As10 2.45, As11 2.48, As6 2.49, C76 2.49", "As11": "Ga5 2.42, Ga4 2.48, Ga22 2.51, Ga19 2.56, Ga75 2.90", "Ga75": "C83 1.97, C90 1.98, C76 2.10, As11 2.90", "C76": "H82 1.09, H81 1.10, C77 1.55, Ga75 2.10, Ga4 2.49"}, "loewdin_charges_e": {"Ga4": 0.25, "As11": -0.08, "Ga75": 0.66, "C76": -0.51, "mean of all atoms": 0.03}, "gap_eV": {"r²SCAN+rVV10": 1.24, "HSE06-D3(BJ)": 1.7}, "dipole_e_Å": 0.19, "other_bonds_since_the_reactants": "As11–Ga75 formed"}, {"state": "the path's start", "is": "no minimum, but the point from which DFT's free relaxation began, as the potential's search placed it", "energy_eV": -0.3, "lengths_Å": {"Ga75–As6": 4.57, "C76–Ga4": 4.43, "Ga75–C76": 1.97}}, {"state": "the path's end", "is": "a minimum", "energy_eV": -1.6, "lengths_Å": {"Ga75–As6": 2.48, "C76–Ga4": 1.97, "Ga75–C76": 4.76}, "bonded_neighbours_Å": {"Ga4": "C76 1.97, As11 2.45, As10 2.46, As6 2.65", "As6": "Ga75 2.48, Ga4 2.65, As14 2.48, As12 2.48", "Ga75": "C83 1.96, C90 1.97, As6 2.48", "C76": "H82 1.09, H81 1.09, C77 1.52, Ga4 1.97"}, "loewdin_charges_e": {"Ga4": 0.32, "As6": 0.03, "Ga75": 0.69, "C76": -0.52, "mean of all atoms": 0.03}, "gap_eV": {"r²SCAN+rVV10": 1.07, "HSE06-D3(BJ)": 1.53}, "dipole_e_Å": 0.31}]}, "structures": {"about": "Positions in Å of the reacting groups and the atoms that hold them, with the vacuum along +z. The slab is periodic in its plane, so two bonded atoms may be printed a cell apart. The minima and saddles are r²SCAN+rVV10's.", "the path's start": "Ga4 6.50 6.49 16.20; As6 8.20 8.19 16.81; As10 7.13 4.30 15.48; As11 4.30 7.13 15.48; As12 9.86 7.10 15.28; As14 7.10 9.86 15.28; Ga75 6.79 6.71 20.89; C76 5.54 5.28 20.35; C77 6.08 3.86 20.53; H78 5.32 3.10 20.32; H79 6.92 3.67 19.87; H80 6.43 3.69 21.55; H81 4.63 5.43 20.94; H82 5.21 5.44 19.31; C83 6.16 8.56 21.08; C84 4.66 8.77 20.88; H85 4.36 9.81 21.04; H86 4.35 8.50 19.87; H87 4.08 8.15 21.57; H88 6.47 8.90 22.08; H89 6.74 9.20 20.39; C90 8.63 6.23 21.41; C91 9.59 7.41 21.61; H92 10.57 7.09 21.98; H93 9.75 7.95 20.67; H94 9.19 8.13 22.33; H95 8.54 5.66 22.34; H96 9.04 5.51 20.69", "the path's end": "Ga4 6.25 6.25 16.78; As6 8.13 8.12 16.59; As10 7.11 4.38 15.43; As11 4.38 7.11 15.45; As12 9.90 7.06 15.21; As14 7.07 9.89 15.22; Ga75 9.44 9.30 18.32; C76 6.10 5.95 18.72; C77 7.33 5.26 19.30; H78 7.25 5.13 20.38; H79 7.48 4.27 18.86; H80 8.24 5.83 19.11; H81 5.92 6.92 19.19; H82 5.20 5.35 18.88; C83 8.80 11.10 18.75; C84 7.86 11.00 19.96; H85 7.49 11.99 20.24; H86 6.98 10.38 19.74; H87 8.36 10.57 20.83; H88 9.66 11.74 18.96; H89 8.28 11.54 17.89; C90 10.66 8.17 19.38; C91 12.15 8.31 19.06; H92 12.75 7.72 19.76; H93 12.37 7.95 18.05; H94 12.49 9.35 19.11; H95 10.47 8.47 20.41; H96 10.35 7.13 19.28"}, "run_times": ["relaxations with the learned potential PET-MAD and D3(BJ) (74 atoms): 33 s on 8 vCPUs (Intel Xeon).", "search for the step's paths with the learned potential PET-MAD and D3(BJ) (96 atoms): 1,668 s on 16 vCPUs (AMD EPYC).", "r²SCAN+rVV10 relaxation in our DFT code, with the learned potential PET-MAD choosing the steps, 7 runs (74 to 96 atoms): 62 to 258 s each on 16 vCPUs (AMD EPYC).", "r²SCAN+rVV10 single point in our DFT code, with a search for lower electronic states, 9 runs (74 to 96 atoms): 130 to 283 s each on 16 vCPUs (AMD EPYC, AMD EPYC 9755, Intel Xeon).", "r²SCAN+rVV10 relaxation of a molecule in our DFT code, with the learned potential PET-MAD choosing the steps (22 atoms): 70 s on 8 vCPUs (AMD EPYC).", "r²SCAN+rVV10 single point of a molecule in our DFT code, with a search for lower electronic states (22 atoms): 33 s on 8 vCPUs (AMD EPYC).", "r²SCAN+rVV10 search for saddles and their ends in our DFT code, with the learned potential PET-MAD choosing the steps (96 atoms): 1,517 s on 16 vCPUs (AMD EPYC).", "search for the lowest product with the learned potential PET-MAD and D3(BJ) (96 atoms): 274 s on 16 vCPUs (Intel Xeon).", "rev-vdW-DF2 single point in our DFT code, with a search for lower electronic states, 2 runs (74 to 96 atoms): 117 to 169 s each on 16 vCPUs (AMD EPYC).", "RPBE single point in our DFT code, with a search for lower electronic states, 2 runs (74 to 96 atoms): 122 to 302 s each on 16 vCPUs (AMD EPYC).", "HSE06-D3(BJ) single point in our DFT code, with a search for lower electronic states (96 atoms): 29 s on one H100.", "rev-vdW-DF2 single point of a molecule in our DFT code, with a search for lower electronic states (22 atoms): 21 s on 8 vCPUs (AMD EPYC).", "RPBE single point of a molecule in our DFT code, with a search for lower electronic states (22 atoms): 14 s on 8 vCPUs (AMD EPYC).", "HSE06-D3(BJ) single point of a molecule in our DFT code, with a search for lower electronic states (22 atoms): 16 s on one H200.", "HSE06-D3(BJ) single point in our DFT code, with a search for lower electronic states (74 atoms): 1,035 s on 16 vCPUs (Intel Xeon).", "rev-vdW-DF2 single points on 2 structures in our DFT code, with a search for lower electronic states (96 atoms): 514 s on 16 vCPUs (Intel Xeon).", "RPBE single points on 2 structures in our DFT code, with a search for lower electronic states (96 atoms): 636 s on 16 vCPUs (Intel Xeon).", "HSE06-D3(BJ) single points on 2 structures in our DFT code, with a search for lower electronic states (96 atoms): 55 s on one H100.", "r²SCAN+rVV10 force constants by finite differences in our DFT code, 3 runs (74 to 96 atoms): 551 to 3,762 s each on 16 vCPUs (AMD EPYC, AMD EPYC 9755, Intel Xeon).", "r²SCAN+rVV10 force constants by finite differences in our DFT code (22 atoms): 732 s on 8 vCPUs (AMD EPYC)."]}